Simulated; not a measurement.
{"step": "Ta(NH3)(Cp)* → Ta(NH2)(Cp)* + H*", "abbreviations": {"Cp": "cyclopentadienyl, C5H5"}, "face": "ε-TaN(10-11)", "about": "Part of a network of reactions for the thermal atomic layer deposition of TaN on itself. The slab was cut from the crystal at rev-vdW-DF2's lattice (a = 5.210, c = 2.913 Å), and is 9.2 Å thick, with its lowest 58% of atoms held and N outermost. In rev-vdW-DF2 it had the lowest surface energy of 12 endings with the film's own formula, of 4 low-index faces that aren't polar, each in its smallest cell. In rev-vdW-DF2's tests of this slab with Cl, CO and an adatom, a finer k-mesh than the energies' moved an energy of adsorption by up to 0.02 eV (0.7%), a wider cell (where the site was the same) by 0.006 eV (0.3%), and more held layers by 0.03 eV (1.1%), where the percentages are of those energies' mean size. Vibrations are taken on a rigid slab, so by the reduced mass the stretch of a bond to one of its N, other than H's, can be a quarter or more too low. The film is taken to be this form of the crystal, though it may grow in another, or be amorphous.", "method": "Plane-wave PAW DFT in our DFT code. rev-vdW-DF2 made the structures and vibrations, from starts that learned potentials proposed, and r²SCAN+rVV10, optB88-vdW and RPBE are single points on those structures. optB88-vdW is close kin to rev-vdW-DF2, so their agreement shows little, and RPBE has no dispersion, so it binds large fragments too weakly. A star marks what is adsorbed. Each fragment is alone in its cell on a clean face, where a film that grows is crowded and rough. Energies are electronic, with no zero-point energy unless they say so. The slab is Ta48N48, with its lowest 56 atoms held, in a cell of 1.12 nm² by 27.5 Å, with a dipole correction. Its k-mesh is 2×2 shifted for structures and 3×3 shifted for energies, which are extrapolated from a Gaussian smearing of 0.2 eV. Each energy had a search for lower electronic states. rev-vdW-DF2's also tested for a magnet, and the other methods have spin only where it found one. Wavenumbers are with the slab held still, so by the reduced mass the stretch of a bond to one of its atoms is too low, by up to about half where that atom is much the lighter. Reactants and products are each at their lowest found, and apart, from runs that aren't among those timed here. Atoms count as bonded within 1.22 times the sum of their covalent radii plus 0.1 Å, and hollows of different stacking aren't told apart.", "search": "The learned potential PET-MAD began 18 scans and 40 guesses with the bonds half made, and refined the lowest, which it also tried at 24 other places. Another learned potential climbed from 32 copies of the lowest tops. A second search began from a low pose of Ta(NH3)(Cp)* that DFT had relaxed, and DFT also tried pulling that apart. DFT tried 3 of the lowest paths, and a lower one may exist. Moves between sites and conformers are taken to be faster than the step. One calculator jumped between all these structures, which is the likely cause of any warning on its trajectory's energy.", "known_errors": ["Against 15 barriers of small molecules on Ru, Rh, Ir and NiAl, derived from measurements (three are those of functionals that match molecular beams, one of them RPBE), the mean absolute error was 0.41 eV (46% of the mean size) in rev-vdW-DF2, 0.50 (55%) in r²SCAN+rVV10, 0.35 (39%) in optB88-vdW and 0.16 (18%) in RPBE. On average rev-vdW-DF2 put the 7 from the gas 0.56 eV (77%) too low, the 5 splittings on the surface 0.29 eV (31%) too low and the 3 recombinations 0.28 eV (22%) too high. In rev-vdW-DF2, 29 differences between them of over 0.2 eV (0.87 on average) were 58% off, and 86% had the right sign. So rev-vdW-DF2 missed our pass mark (0.2 eV and 25%, with differences under 50% off and 85% right in sign). RPBE met it. Trends between faces are barely tested. No measured case had a halogen, a precursor or a large ligand, or was on Mo or a silicide.", "In all 26 whole reactions that were checked against tabulated enthalpies (of metal halides, carbonyls and RuO₄), all four methods put the way from the gaseous precursor to the film too far uphill, by a mean 1.6 to 1.9 eV a molecule (47% to 57% of the mean size). Their spread doesn't show this error, and how it's shared among the steps is unknown.", "A random 162 steps were searched again on PET-MAD alone, about three times as hard and from another seed. In rev-vdW-DF2 its top was over 0.1 eV lower (about 14% of a typical barrier) in 24, and that much higher in 11. Only 10 of the lower ones were converged saddles that lead to the products, and those were at most 0.5 eV lower.", "As a test of the program alone, VASP made r²SCAN+rVV10 single points on the same structures for 1099 steps of smaller fragments without spin. Its barriers differed from our DFT code's by a mean 0.004 eV (0.6% of their mean size), and by at most 0.03."], "outcome": "The top is a saddle that was converged on DFT's forces, with a negative curvature along its mode. DFT relaxations from its two sides gave the structures before and after it. Those could stop at 0.05 eV/Å, so either may be a shelf and no true minimum.", "top_above_the_reactants_eV": {"rev-vdW-DF2": 0.88, "r²SCAN+rVV10": 1.02, "optB88-vdW": 0.75, "RPBE": 0.39, "range": "0.63 eV, 83% of their mean size (0.27 eV without RPBE)"}, "reaction_energy_eV": {"rev-vdW-DF2": -1.41, "r²SCAN+rVV10": -1.42, "optB88-vdW": -1.54, "RPBE": -1.68, "range": "0.27 eV, 18% of their mean size (0.13 eV without RPBE)", "signs": "agree"}, "rates": {"about": "By transition-state theory, at kT/h over the highest in free energy of the top and the two sides, with no tunnelling, diffusion or count of equivalent paths. Where two fragments meet, a constant is per site, and is to be multiplied by both coverages. The adsorbate's atoms vibrate harmonically on a rigid slab, with imaginary modes and those under 50 cm⁻¹ raised to that, which understates the entropy of what is loosely bound.", "°C": [200, 300, 400], "forward": {"rev-vdW-DF2_zero_point_change_to_the_top_eV": -0.15, "rev-vdW-DF2_prefactor_over_the_top_at_300_°C_per_s": "1.1e+14", "log10_rate_constant_per_s": {"rev-vdW-DF2": [6.2, 7.7, 8.7], "r²SCAN+rVV10": [4.7, 6.4, 7.6], "optB88-vdW": [7.6, 8.8, 9.6], "RPBE": [11.4, 11.9, 12.3], "range": [6.7, 5.5, 4.7], "range_without_RPBE": [2.9, 2.4, 2.0]}}, "backward": {"rev-vdW-DF2_zero_point_change_to_the_top_eV": -0.08, "rev-vdW-DF2_prefactor_over_the_top_at_300_°C_per_s": "2.3e+13", "log10_rate_constant_per_s": {"rev-vdW-DF2": [-10.2, -6.0, -3.1], "r²SCAN+rVV10": [-11.8, -7.3, -4.2], "optB88-vdW": [-10.2, -6.0, -3.1], "RPBE": [-7.9, -4.1, -1.4], "range": [3.9, 3.2, 2.8], "range_without_RPBE": [1.6, 1.3, 1.1]}}}, "in_rev-vdW-DF2": {"apart": {"Ta(NH3)(Cp)*": "Ta to 2 N and 4 Ta; C to 3 Ta; C to 2 Ta; C to 1 Ta (×2)", "Ta(NH2)(Cp)*": "Ta to 2 N and 4 Ta; C to 1 Ta; N to 2 Ta", "H*": "H to 2 Ta"}, "along_the_path": {"before": {"eV_against_the_top_on_the_structures_mesh": -0.38, "parting_N12–H14_Å": 1.04, "bonded": "Ta to 2 N and 4 Ta; C to 1 Ta"}, "top": {"eV_against_the_top_on_the_structures_mesh": 0.0, "parting_N12–H14_Å": 1.42, "bonded": "Ta to 2 N and 3 Ta; C to 1 Ta; H to 2 Ta"}, "after": {"eV_against_the_top_on_the_structures_mesh": -1.85, "parting_N12–H14_Å": 2.75, "bonded": "Ta to 2 N and 4 Ta; N to 1 Ta; H to 2 Ta"}}, "at_the_top": {"bonds_to_the_slab_Å": {"Ta1–N(s)": [2.08, 2.2], "Ta1–Ta(s)": [2.82, 2.98, 3.1], "C2–Ta(s)": [2.6], "H14–Ta(s)": [2.07, 2.11]}, "own_bonds_Å": {"Ta1–C2": 2.27, "Ta1–C4": 2.31, "C2–C4": 1.46, "Ta1–C6": 2.42, "C4–C6": 1.43, "Ta1–C8": 2.46, "C6–C8": 1.42, "Ta1–C10": 2.42, "C2–C10": 1.45, "C8–C10": 1.41, "Ta1–N12": 2.23}, "bader_charge_e": 0.35, "bader_charges_e": {"Ta1": 1.61, "C2": -0.31, "C4": -0.19, "C6": -0.16, "C8": -0.12, "C10": -0.16, "N12": -1.12}, "work_function_eV": {"clean": 4.28, "with_it": 3.54}, "d_band_centre_of_the_bonded_atoms_when_clean_eV": 0.9, "largest_move_of_a_slab_atom_Å": 0.2, "wavenumbers_cm-1": "1132i 53 81 94 115 119 148 150 277 286 326 335 345 389 575 592 631 672 734 750 772 801 820 873 874 933 971 979 1017 1049 1079 1203 1282 1307 1343 1385 1398 1478 2849 3123 3129 3142 3150 3340 3444", "structure_Å": "Ta1 0.00 0.00 1.16; C2 2.07 -0.42 2.00; H3 3.08 -0.48 1.54; C4 1.26 -1.61 2.24; H5 1.48 -2.60 1.86; C6 0.26 -1.27 3.21; H7 -0.52 -1.92 3.59; C8 0.46 0.09 3.58; H9 -0.17 0.66 4.26; C10 1.58 0.61 2.89; H11 1.98 1.62 2.95; N12 -1.65 1.34 1.83; H13 -1.44 2.23 2.28; H14 -2.19 1.57 0.53; H15 -2.41 0.87 2.35; Ta(s) -1.89 0.48 -1.25; Ta(s) 0.08 -2.18 -0.87; N(s) 0.15 1.03 -0.78; Ta(s) 2.26 0.34 -0.48; N(s) -1.45 -1.13 0.18; Ta(s) -3.10 3.05 -0.57"}}, "run_times": ["a search for a fragment's poses with the learned potential PET-MAD (111 atoms): 967 s on 16 vCPUs (AMD EPYC).", "a search for a step's saddles with the learned potential PET-MAD, 2 runs (111 atoms): 938 to 1,007 s each on 16 vCPUs (AMD EPYC).", "rev-vdW-DF2 search for a saddle and its ends in our DFT code, with the learned potential PET-MAD choosing the steps, 4 runs (111 atoms): 909 to 3,335 s each on 16 vCPUs (AMD EPYC, Intel Xeon).", "rev-vdW-DF2 relaxation of a slab in our DFT code (96 atoms): 72 s on 16 vCPUs (AMD EPYC).", "rev-vdW-DF2 single point on a slab in our DFT code, with a search for lower electronic states, 3 runs (96 to 111 atoms): 88 to 1,068 s each on 16 vCPUs (AMD EPYC, Intel Xeon).", "r²SCAN+rVV10 single point on a slab in our DFT code, with a search for lower electronic states, 2 runs (96 to 111 atoms): 280 to 546 s each on 16 vCPUs (AMD EPYC).", "optB88-vdW single point on a slab in our DFT code, with a search for lower electronic states, 2 runs (96 to 111 atoms): 127 s each on 16 vCPUs (AMD EPYC, Intel Xeon).", "RPBE single point on a slab in our DFT code, with a search for lower electronic states, 2 runs (96 to 111 atoms): 103 to 204 s each on 16 vCPUs (Intel Xeon).", "searches for saddles and their ends with a learned potential, and not DFT (111 atoms): 21 s on one shared H100.", "rev-vdW-DF2 force constants of an adsorbate by finite differences in our DFT code, 3 runs (111 atoms): 1,006 to 1,397 s each on 16 vCPUs (AMD EPYC, Intel Xeon)."]}